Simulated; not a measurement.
{"formula": "SrYCuSeS2", "space_group": "Cmcm", "property": "elastic stiffness", "method": {"name": "r²SCAN, from the stresses under strains of about 1% with the atoms relaxed, at 0 K", "program": "dft", "known_error": "In our tests of r²SCAN on semiconductors and insulators without moments, the bulk modulus was typically 6% from the measured one (167 crystals), and the shear modulus 4%, mostly too high (57)."}, "notes": ["The constants are the independent ones, in Voigt's notation, with x along a and y in the plane of a and b.", "The remaining notes are on the crystal's structure and ground state.", "r²SCAN puts Cu's and Ag's filled d levels too high, so such a compound's gap is typically 0.6 to 1.1 eV too narrow, and can close."], "values": {"bulk_modulus_GPa": null, "shear_modulus_GPa": null, "young_modulus_GPa": null, "poisson_ratio": null, "elastically_stable": false, "elastic_constants_GPa": {"C11": 136, "C12": 36.2, "C13": 19.8, "C22": 79.4, "C23": 26.5, "C33": 99.9, "C44": -16.0, "C55": 33.5, "C66": 41.9}, "density_g_per_cm3": 4.58}, "structure": {"cell": {"a": 3.974, "b": 13.28, "c": 10.52}, "sites": [["Sr", "4c", 0, 0.2379, 0.25], ["Y", "4a", 0, 0, 0], ["Cu", "4c", 0, 0.5276, 0.25], ["Se", "4c", 0, 0.9156, 0.25], ["S", "8f", 0, 0.3689, 0.5734]], "relaxed_in": "r²SCAN", "starting_structure": "a calculated one from the Open Quantum Materials Database"}, "ground_state": {"method": "r²SCAN", "program": "dft", "energy_above_hull_meV_per_atom": 16, "magnetic_order": "none"}, "notes_on_the_results": {"notes": ["The crystal is mechanically unstable, and has no moduli: the strain ε₄ lowers its energy."]}, "run_times": {"this_property": ["r²SCAN relaxation in a fixed cell for the elastic constants, 7 runs (12 atoms, 80 k-points): from 12 s (2 steps) to 27 s (5 steps) on 16 vCPUs (AMD EPYC), summing to 1.9 min."]}}